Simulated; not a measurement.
{"formula": "Ni2InAs", "space_group": "Pbcm", "property": "optical response and colour of a metal", "method": {"name": "r²SCAN", "program": "dft", "known_error": "In our tests on 21 metals, its reflectance near 633 nm missed the measured one by 4 percentage points in the median, but by 19 to 28 in copper, TiN and AuAl₂, and in an earlier test by 38 in VN."}, "notes": ["The spectrum is that of independent particles, without local fields or spin–orbit coupling. The free electrons' damping isn't calculated, but taken as 0.1 eV. The transitions between bands are smeared by 0.1 eV, and their lifetimes, which would smooth peaks and dips, are left out.", "A reflectance is a flat surface's at normal incidence, and the colour is that of its mirror reflection in daylight. They and ε are means over polarisations. The film is free-standing and has that mean ε, and the sunlight is AM1.5G. The sphere is far smaller than the wavelength, and a value for a range is a mean over photon energy.", "The lowest plasmon is taken as the first energy at which ε₁ rises through zero with an ε₂ under 2, or under 5 if that zero is sharp. The strongest peak of energy loss can lie far higher. Over 8 eV ε₁ often grazes zero, so the plasmon can be many eV wide, and another zero could have counted. Its energy hasn't been tested against measurement."], "values": {"unscreened_plasma_energy_of_free_electrons_eV": 4.61, "least_unscreened_plasma_energy_over_polarisations_eV": 4.22, "polarisation_of_plasmon_and_onset": "along b", "lowest_plasmon_eV": 15.92, "interband_onset_eV": null, "reflectance_percent": {"450 nm": 49, "550 nm": 54, "633 nm": 59, "650 nm": 59}, "permittivity_at_633_nm": {"ε1": -4.8, "ε2": 15}, "interband_ε2": {"0.5 eV": 105, "0.75 eV": 43, "1 eV": 28, "1.25 eV": 21, "1.5 eV": 19, "2 eV": 15, "3 eV": 12, "5 eV": 8.2}, "plasmonic_quality_−ε1/ε2_at_633_nm": 0.32, "colour_CIELAB": {"L*": 79, "a*": 2, "b*": 6, "C*": 6}, "sunlight_absorbed_by_an_opaque_piece_percent": 37, "daylight_through_a_10_nm_film_percent": 31, "width_of_hyperbolic_range_eV": 0.0, "absorption_of_a_small_sphere_in_water_um2_per_um3": {"400 to 700 nm": 18, "700 to 1350 nm": 5.5}, "mean_interband_ε2_from_800_to_2500_nm": 36}, "structure": {"cell": {"a": 7.507, "b": 6.463, "c": 5.07}, "sites": [["Ni", "4c", 0.0933, 0.25, 0], ["Ni", "4c", 0.6687, 0.25, 0], ["In", "4d", 0.3863, 0.1007, 0.25], ["As", "4d", 0.1256, 0.5624, 0.25]], "relaxed_in": "r²SCAN", "starting_structure": "a calculated one from the Alexandria database"}, "ground_state": {"method": "r²SCAN", "program": "dft", "energy_above_hull_meV_per_atom": 18, "magnetic_order": "none"}, "notes_on_the_results": {"notes": ["The free electrons' plasma energy is 4.61 eV (4.2 along a, 5.3 along b and 4.2 along c). The plasmon is given for light polarised along b, where the crystal conducts best. With the transitions between bands, the lowest plasmon lies at 15.92 eV, where that polarisation's ε₁ rises through zero and ε₂, with the free electrons' part, is 0.79.", "For light polarised along b, the ε₂ of the transitions between bands is already over 1 at 0.3 eV, the lowest energy that is looked at, so no onset is given. A clear window, in which it stays under 1 just above the plasmon, is looked for only where the plasmon lies under 5 eV.", "At 633 nm, by axis, ε is −10 + 15i along a, −11 + 15i along b and 6.6 + 15i along c. Depending on the polarisation, it reflects 66% along a, 67% along b and 44% along c, a contrast of 22 points by the unrounded values.", "The absorption of a small sphere of it in water has no strong, clear peak between 0.5 and 5 eV, but rises to 67 μm² per μm³ by 5 eV. The sphere's plasmon needs ε₁ near −3.5 and a small ε₂.", "From 1.33 eV to 4.29 eV, ε₁ is negative for one polarisation and positive for another. But to count as hyperbolic it has to be larger in size than ε₂ in both, and no such range is 0.05 eV wide. Within that stretch it comes nearest at 1.96 eV, where ε is −10 + 15i along a, −11 + 15i along b and 6.6 + 15i along c.", "The remaining notes are on the crystal's structure and ground state.", "The crystal's relaxation began in space group P2_1/c with 16 atoms in the primitive cell, and ended within 0.03 Å of the higher symmetry of space group Pbcm."]}, "run_times": {"this_property": ["r²SCAN single point with independent-particle optics (16 atoms, 252 k-points, 126-point k-mesh for the optics, 245 bands, k·p interpolation between the k-points): 2.1 min on 16 vCPUs (AMD EPYC)."]}}